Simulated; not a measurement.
{"formula": "NiGeS3", "space_group": "Amm2", "property": "effective masses", "method": {"name": "r²SCAN+rVV10 without spin–orbit coupling or phonons, as the bare bands' conductivity masses, averaged over each edge's carriers at 300 K", "program": "The DFT code and BoltzTraP2 26.3.1", "known_error": "We have no test on the edges of a gap that may lie between d levels, whose masses depend strongly on the functional."}, "notes": ["The layers lie in the ab plane.", "A carrier's mass is the harmonic mean over directions.", "The distance to the next band is the least at one k-point, among the states within 0.1 eV of the edge.", "A density-of-states mass gives the effective density of states at 300 K, and can lie under the conductivity mass where a band isn't parabolic.", "Values are capped at 50 mₑ. A heavier mass is only rough, and the interpolation's noise can make it far too light.", "Coordinates of k are in the reciprocal axes of the conventional cell."], "caution": "Some of these results are doubtful; see the notes after them.", "values": {"electron_mass_mₑ": 0.8, "electron_masses_by_direction_mₑ": {"along b": 0.49, "along a": 0.59, "along c": "over 50"}, "electron_mass_within_layers_mₑ": 0.53, "electron_density_of_states_mass_mₑ": 3.5, "effective_density_of_conduction_states_at_300_K_per_cm3": 1.6e+20, "conduction_bottom_at": "near k = (0.27, 0.5, 0.46)", "distance_to_the_next_conduction_band_eV": 2.16, "hole_mass_mₑ": 2.1, "hole_masses_by_direction_mₑ": {"along a": 1.8, "along b": 1.8, "along c": 3.0}, "hole_mass_within_layers_mₑ": 1.8, "hole_density_of_states_mass_mₑ": 1.9, "effective_density_of_valence_states_at_300_K_per_cm3": 6.5e+19, "valence_top_at": "Γ", "distance_to_the_next_valence_band_eV": 0.36}, "structure": {"cell": {"a": 3.332, "b": 6.245, "c": 11.984}, "sites": [["Ni", "2a", 0, 0, 0], ["Ge", "2b", 0.5, 0, 0.401], ["S", "2a", 0, 0, 0.2805], ["S", "4e", 0.5, 0.2244, 0.0234]], "relaxed_in": "r²SCAN+rVV10", "starting_structure": "a calculated one from the Alexandria database"}, "ground_state": {"method": "r²SCAN+rVV10", "program": "dft", "energy_above_hull_meV_per_atom": 124, "magnetic_order": "none"}, "notes_on_the_results": {"notes": ["Electrons, whose edge lies at a point near k = (0.27, 0.5, 0.46): 0.49 mₑ along b, 0.59 along a and 130 along c, with a harmonic mean of 0.80. Within the layers the mass runs from 0.49 mₑ along b to 0.59 along a, with a harmonic mean of 0.53. Their density-of-states mass, with all bands and valleys, is 3.48 mₑ. At the edge's own wavevector, the next band lies 2.68 eV higher. Among the states within 0.1 eV of the edge, that vertical distance falls to about 2.16 eV.", "The gap of these bands, 0.63 eV, is well under HSE06's with spin–orbit coupling, 2.01, but HSE06 can overstate the gaps of such compounds, so either may be the nearer.", "The remaining notes are on the crystal's structure and ground state.", "Another structure of this formula, one built by analogy with a form of PdGeS₃, in space group C2/m, lies 92 meV per atom below the crystal.", "At its size, the gap in r²SCAN+rVV10 is typically 20 to 40% too narrow, by our tests, and can be under half the real one."]}, "run_times": {"this_property": ["r²SCAN+rVV10 single point with band energies, 2 runs (5 atoms, 192 k-points): 8 s (bands at 92 k-points) and 8 s (bands at 1 k-point) on 4 vCPUs.", "r²SCAN+rVV10 single point with band energies, 4 runs (5 atoms, 192 k-points): from 8 s (bands at 259 k-points) to 11 s (bands at 320 k-points) on 16 vCPUs (AMD EPYC), summing to 38 s.", "BoltzTraP2, band interpolation and Boltzmann transport (5 atoms, 3 bands, 597 irreducible k-points): 7 s on 4 vCPUs (AMD EPYC).", "Together these used 12 vCPU-minutes."]}}